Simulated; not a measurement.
{"formula": "KSn2P2", "space_group": "R-3m", "property": "orbital make-up of the electronic states", "method": {"name": "r²SCAN+rVV10, with Löwdin's projections of the states", "program": "our DFT code", "known_error": "In our tests on 61 crystals, our DFT code and VASP agreed within 0.05 eV on a centre and 1 point on a share nine times in ten, but another choice of orbitals often changes a share by 10 to 60% of itself, and typically moves a centre by 0.1 eV, or by 0.3 for an early metal's d and 0.7 for a metal's p."}, "notes": ["Our DFT code projects the states on free atoms' orbitals, made orthogonal by Löwdin's method, and our own script averages over energy, so counts and shares are approximate.", "A shell's centre is the mean energy of the middle 80% of its filled states, over all its element's atoms, and its marks are the means around their 10% and 90% points. Its count includes its share of the bonds, so a formally empty shell has one too.", "Energies are from the Fermi level, and states are counted down to −17 eV. A shell may have gaps between its marks, so its centre is a mean and needn't be a level. Weight in a distant band can pull a mark far out, and the centre too.", "Densities of states are of both spins, and are converged to about 5%, except beside narrow peaks and in dips. Those at the Fermi level are averaged over about 0.1 eV, so beside a steep edge they take in its tail.", "The empty d shell of K isn't projected on, though those of Ca, Sr and Ba are. So the other atoms' figures take in part of that weight, and can read up to about a fifth higher than they would beside one of those three.", "The rest of the states lies in shells that aren't named, such as most elements' outer s, or in no orbital, as between the atoms. Most metals' empty p shells aren't projected on, so their neighbours' counts and shares take in part of that weight.", "These states are calculated without spin–orbit coupling, which would split Sn 5p."], "values": {"filled_shells": {"K 3p": {"electrons_per_atom": 6.0, "centre_eV": -14.45, "lower_mark_eV": -14.6, "upper_mark_eV": -14.4}, "Sn 5s": {"electrons_per_atom": 1.5, "centre_eV": -6.91, "lower_mark_eV": -11.3, "upper_mark_eV": -1.8}, "Sn 5p": {"electrons_per_atom": 2.3, "centre_eV": null, "lower_mark_eV": null, "upper_mark_eV": -1.0}, "P 3p": {"electrons_per_atom": 3.9, "centre_eV": -2.6, "lower_mark_eV": -6.1, "upper_mark_eV": -0.8}}, "states_at_the_fermi_level_per_eV_per_atom": 0.29, "mean_states_per_eV_per_atom_in_ranges_from_the_fermi_level": {"−1.5 to 0 eV": 0.39, "−0.3 to 0 eV": 0.39, "0 to 0.3 eV": 0.2, "0 to 1.5 eV": 0.12}, "shares_at_the_fermi_level_percent": {"P 3p": 51, "Sn 5p": 21, "Sn 5s": 21, "the rest": 7}, "states_at_the_fermi_level_per_eV_per_atom_of_its_element": {"Sn 5s": 0.15, "Sn 5p": 0.15, "P 3p": 0.38}}, "structure": {"cell": {"a": 3.94, "c": 29.001}, "sites": [["K", "3a", 0, 0, 0], ["Sn", "6c", 0, 0, 0.2095], ["P", "6c", 0, 0, 0.4138]], "relaxed_in": "r²SCAN+rVV10", "starting_structure": "a calculated one, made by putting other elements into a structure from the Materials Project or the Crystallography Open Database and relaxing it with the learned potential PET-OMat"}, "ground_state": {"method": "r²SCAN+rVV10", "program": "our DFT code", "energy_above_hull_meV_per_atom": 0, "magnetic_order": "none"}, "notes_on_the_results": {"notes": ["Part of Sn 5p lies far down, among the s bands, which pull its lower mark down to −10.3 eV, and can pull its centre too, which comes out at −3.78 eV, so neither is given as a value.", "Within 1.5 eV of the Fermi level the density of states, per eV and atom and averaged over about 0.1 eV, is highest (0.62) at −0.95 eV. Within 1.5 eV of the Fermi level it is lowest (0.076) at the upper end of that range."]}, "run_times": {"this_property": ["Our DFT code, r²SCAN+rVV10 single point with density of states (5 atoms, 11×11×11 k-mesh, 19×19×19 k-mesh for the density of states): 21 s on 16 vCPUs (Intel Xeon)."]}}